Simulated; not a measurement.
{"formula": "ScNiSb", "space_group": "F-43m", "property": "surface energy and band edges", "of": {"face": "(1 1 0)", "termination": "ScNiSb, with ScNiSb at 2.15 Å beneath it as cut"}, "method": {"name": "r²SCAN on a slab, with HSE06 for the band edges that are marked so", "program": "dft", "known_error": "In our tests on ten faces, ionisation energies were on average 0.4 eV off in HSE06 and 0.8 in r²SCAN, and up to 1.1 and 1.7 too low (MgO), and seven faces' affinities 0.3 and 0.4 eV off on average, and up to 0.9 and 1.2; the surface energy is untested."}, "notes": ["The slab has no spin, so any moment that Ni would take up at the face is left out.", "The cut breaks 15.3 Sc–Sb (3.04 Å), 7.7 Ni–Sb (2.63 Å) and 7.7 Sc–Ni (2.63 Å) bonds per nm², for the two new faces together.", "The slab is bare and stoichiometric. A learned potential (PET-OMat) chose its cut and starting positions, from which r²SCAN relaxed it, with its middle held. A reconstruction may have been missed.", "The values leave out spin–orbit coupling."], "caution": "The crystal's structure or ground state is in some doubt; see the notes after the results.", "structure": {"cell": {"a": 6.077}, "sites": [["Sc", "4a", 0, 0, 0], ["Ni", "4c", 0.25, 0.25, 0.25], ["Sb", "4b", 0.5, 0.5, 0.5]], "relaxed_in": "r²SCAN", "starting_structure": "a calculated one from the Materials Project", "slab": {"atoms": 30, "thickness_A": 21.5, "surface_cell": {"a": 4.3, "b": 6.08, "gamma": 90.0}}}, "values": {"surface_energy_J_per_m2": 1.51, "ionisation_energy_eV": 3.97, "electron_affinity_eV": 3.61, "ionisation_energy_hse06_eV": 3.94, "electron_affinity_hse06_eV": 3.54, "gap_at_face_eV": 0.36, "tensile_surface_stress_averaged_over_directions_N_per_m": 1.0, "outer_atoms_move_out_from_slab_middle_A": {"Sc": -0.09, "Ni": -0.19, "Sb": 0.12}}, "ground_state": {"method": "r²SCAN", "program": "dft", "energy_above_hull_meV_per_atom": 0, "magnetic_order": "none"}, "notes_on_the_results": {"notes": ["The remaining notes are on the crystal's structure and ground state.", "Without spin–orbit coupling, a narrow gap in r²SCAN of a compound of Sb, Te, Hg or Tl can be too wide as well as too narrow."]}, "run_times": {"this_property": ["The learned potential PET-OMat, first guess at the structure, which DFT may not use (3 atoms): 9 s on 4 vCPUs (AMD EPYC).", "The learned potential PET-OMat, screening and relaxations of candidate slabs, 3 runs (at most 128 atoms): from 15 s (1 face) to 64 s (7 faces) on 16 vCPUs, summing to 1.7 min.", "r²SCAN relaxation in a fixed cell, 9 runs (cell with vacuum): from 13 s (12 atoms, 81 k-points, 3 steps) to 39 s (30 atoms, 16 k-points, 4 steps) on 16 vCPUs (AMD EPYC), summing to 4.2 min.", "r²SCAN relaxation in a fixed cell (12 atoms, 36 k-points, cell with vacuum, 4 steps): 48 s on 4 vCPUs (Intel Xeon).", "r²SCAN single point, 14 runs: from 11 s (3 atoms, 490 k-points) to 1.9 min (21 atoms, 35 k-points, cell with vacuum) on 4 vCPUs, summing to 7.9 min.", "r²SCAN single point, 8 runs (cell with vacuum): from 21 s (30 atoms, 25 k-points) to 42 s (42 atoms, 25 k-points) on 16 vCPUs (AMD EPYC), summing to 4.0 min.", "r²SCAN single point with band energies, 2 runs (cell with vacuum): 52 s (42 atoms, 25 k-points, bands at 16 k-points) and 71 s (30 atoms, 35 k-points, bands at 26 k-points) on 16 vCPUs (AMD EPYC).", "r²SCAN single point with band energies (3 atoms, 7×7×7 k-mesh, bands at 1 k-point): 4 s on 4 vCPUs (AMD EPYC).", "HSE06 single point with band energies (3 atoms, 7×7×7 k-mesh, bands at 2 k-points): 18 s on 16 vCPUs (AMD EPYC).", "HSE06 single point, 4 runs (cell with vacuum): from 80 s (12 atoms, 25 k-points) to 17 min (30 atoms, 9 k-points) on 16 vCPUs (AMD EPYC), summing to 27 min.", "Together these used 11 vCPU-hours.", "These runs were for 4 cuts of its faces together."]}}